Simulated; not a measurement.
{"formula": "KIn(TeO3)2", "space_group": "Pnma", "property": "the gap and the moments in a hybrid functional", "method": {"name": "a hybrid functional, starting from the crystal as relaxed in r²SCAN", "program": "dft", "settings": {"hybrid": "r2SCANh"}, "run_in": "r²SCANh", "as_run": ["The DFT code calculated the crystal as relaxed in r²SCAN, with no atom moved, in r²SCANh, which has 10% exact exchange at every range, with the rest of exchange and correlation from r²SCAN."], "in_general": "Bands and any moments are made self-consistent in the hybrid from the ground state's magnetic order, with atoms held and without spin–orbit coupling. The less a crystal screens, the more exact exchange it needs. In our tests against 125 nonmagnetic solids' measured gaps, HSE06 was mostly nearer where PBE0 gave under 5 eV, which averaged 0.5 too wide. PBE0 was nearer above. Beyond 6.5 eV both fell short. The DFT code gives the levels and the moments, and our own scripts find the band edges among them."}, "notes": ["The DFT code calculated the crystal as relaxed in r²SCAN, with no atom moved, in r²SCANh, which has 10% exact exchange at every range, with the rest of exchange and correlation from r²SCAN."], "structure": {"cell": {"a": 13.387, "b": 5.852, "c": 8.313}, "sites": [["K", "4c", 0.129, 0.25, 0.0024], ["In", "4c", 0.4064, 0.25, 0.7891], ["Te", "4c", 0.1978, 0.25, 0.5122], ["Te", "4c", 0.4255, 0.25, 0.2137], ["O", "4c", 0.3363, 0.25, 0.5531], ["O", "4c", 0.4878, 0.25, 0.012], ["O", "8d", 0.0051, 0.5078, 0.8064], ["O", "8d", 0.2023, 0.005, 0.3676]], "relaxed_in": "r²SCAN", "starting_structure": "a measured one from the Crystallography Open Database"}, "values": {"band_gap_by_r²SCANh_in_eV": 4.02}, "notes_on_the_results": {"notes": ["Band gap (r²SCANh): 4.02 eV, direct, at Γ. r²SCAN's own gap is 3.35 eV, and direct."]}, "run_times": {"this_calculation": ["r²SCANh single point with band energies (40 atoms, 18 k-points, bands at 6 k-points): 2.1 min on 32 vCPUs (Intel Xeon)."]}}